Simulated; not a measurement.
{"formula": "Rb6Cl5", "space_group": "C2/m", "property": "barrier to an ion's migration", "of": {"ion": "Cl", "charge": -1, "mechanism": "vacancy", "path": "the easiest"}, "method": {"name": "r²SCAN+rVV10 in a supercell, on paths from nudged elastic bands in the learned potential PET-OMat", "program": "The DFT code, with UPET 0.3.1 and ASE 3.30 for the paths", "known_error": "For halide vacancies in seven simple salts in our tests, plain r²SCAN missed measured barriers by about 0.15 eV on average, and made the fluorides' too low; none of those tests was on a magnet."}, "notes": ["The barrier is the least energy, above the lowest form of one isolated vacancy, at which the hops that were found join into an endless path. The energy to make the vacancy, its binding to other defects, and zero-point motion are left out.", "The potential's own figures come from structures that the learned potential PET-OMat relaxed and DFT didn't. The potential was trained on PBE, and has no notion of charge.", "The limiting hop is that of DFT's path, and needn't be the one that sets the potential's own barrier.", "An element's sites are numbered in the order in which the structure lists them.", "The search follows a limited number of forms and hops, and can miss a lower path.", "Fixed settings of the search for hops, unless a run says otherwise: BFGS relaxes the defect's forms to 0.015 eV/Å or for 150 steps, whichever comes first. Each hop is first relaxed halfway along, in up to 5 of the roomiest ways past the atoms in between. Only hops that may bear on a barrier, and a few more, get a band, by one of those ways. Another way gets one only if its middle lies below that band's top, so a lower way can be missed. A band starts with 5 to 9 images between its ends, and has springs of 1 eV/Å² and the improved tangent. FIRE moves it to 0.3 eV/Å or for 25 steps, and then, with its top image climbing and looser limits for the others, to 0.04 eV/Å or for 80 steps. A band that passes a resting place is split there. A top image that hasn't settled is then moved on its own, by BFGS. A hop is given up if its ends relax to other places, if over 0.12 eV/Å is left on its top image, or if an atom jumps over 2.2 Å between images. In a larger cell BFGS relaxes each form and saddle to 0.01 eV/Å or for 110 steps, with a saddle kept from moving along its unstable mode, or along its band if none is found. It counts as lost there if its fastest atom's distance to one of its 4 nearest neighbours changes by over 0.3 Å. Any band still running 120 minutes into the search is stopped, and so is any relaxation at 180 minutes.", "Fixed settings of the denser bands in PET-OMat: up to 12 hops that still have no saddle, and may decide the easiest path or the barrier that was asked for, get such bands from two starts, and keep the lower. Those have 7 to 35 images between their ends, whatever number the run has set, and springs of 5 eV/Å². FIRE moves them whole for up to 250 steps, and only then do their top images climb, by BFGS. They are given up 220 minutes into the search, and in this potential the search's other two limits on time are 180 minutes longer than usual.", "Fixed settings of DFT's correction of a hop: it takes up to 10 quasi-Newton steps, which start from the potential's force constants and move no atom over 0.2 Å. They end once the next is predicted to change the energy by under 0.02 eV, or 0.06 after the last that is allowed, and that change is added. A saddle whose first forces reach 0.15 eV/Å (rms) is also tested by a step off it, if any step is left.", "The remaining notes are on the crystal's structure and ground state.", "r²SCAN+rVV10 can choose the wrong magnetic order, or give one to a crystal that really has none."], "caution": "Some of these results are doubtful; see the notes after them.", "structure": {"cell": {"a": 8.063, "b": 13.963, "c": 8.063, "beta": 109.5}, "sites": [["Rb", "4i", 0.2481, 0, 0.7521], ["Rb", "8j", 0.2486, 0.1678, 0.2492], ["Cl", "2a", 0, 0, 0], ["Cl", "4g", 0, 0.3329, 0], ["Cl", "4h", 0, 0.1665, 0.5]], "relaxed_in": "r²SCAN+rVV10", "starting_structure": "a calculated one from the Alexandria database"}, "values": {"barrier_eV": 0.94, "path_crosses_the_crystal": "along [101]", "hops_calculated_in_DFT": [{"between": "Cl3 and Cl1", "length_Å": 6.58, "saddle_above_the_lowest_form_eV": 0.94}, {"between": "Cl2 and Cl2", "length_Å": 4.65, "direction": "in the ab plane", "saddle_above_the_lowest_form_eV": 1.03}, {"between": "Cl3 and Cl2", "length_Å": 6.58, "saddle_above_the_lowest_form_eV": 1.09}, {"between": "Cl3 and Cl2", "length_Å": 6.58, "direction": "along [1 0 −1]", "saddle_above_the_lowest_form_eV": 1.11}], "energy_above_the_lowest_form_eV": {"the form that turned up along a path": 0.0, "Cl3": 0.26, "Cl1": 0.31, "Cl2": 0.32}, "neighbours_of_the_moving_ion": {"at_the_limiting_saddle": "6 Rb at 3.23 to 3.36 Å and 8 Cl at 4.50 to 4.88 Å", "nearest_other_atom_there": "Rb at 5.60 Å", "nearest_Rb_there_had_they_not_moved": "3.18 to 3.39 Å", "nearest_Rb_when_it_is_on_its_lattice_site": "6 at 3.29 Å"}, "by_the_learned_potential_alone": {"barrier_without_size_correction_eV": 1.02, "energies_along_the_limiting_hop_without_size_correction_eV": [0.25, 0.66, 1.0, 0.52, 0.01, 0.41, 0.71, 0.4, 0.0, 0.49, 0.94, 0.5, 0.05, 0.54, 1.06, 0.73, 0.29], "limiting_hop_bows_by_Å": 3.2}}, "ground_state": {"method": "r²SCAN+rVV10", "program": "dft", "energy_above_hull_meV_per_atom": 36, "magnetic_order": "ferromagnetic", "kind_of_order_is_decided_in_this_method": false}, "notes_on_the_results": {"notes": ["The supercell has 55 atoms and repeats every 13.2 Å, with the crystal's lattice held. The vacancy is made by removing Cl⁻, against a uniform background charge, so no polaron goes with it. The crystal's gap is too narrow to tell whether the vacancy keeps that charge, or passes some of it to the bands.", "As the potential relaxes it in this supercell, without DFT, the vacancy can rest in several forms. The lowest turned up only along one of the paths, and is spread out, with 2 Cl atoms off their sites in place of 3, whose sites span 8.06 Å. Another, which is 0.25 eV higher, is at Cl3. Another, which is 0.29 eV higher, is at Cl1. Another, which is 0.29 eV higher, is at Cl2.", "The path passes a resting place that DFT didn't calculate, and that the potential, on a structure that it alone relaxed, puts within 0.05 eV of the lowest form. If DFT had it lower than that form, the barrier would be higher by the difference. As the potential relaxes it, the path of the 0.94 eV hop bows 3.2 Å, so there may be other ways between its ends, which weren't followed.", "The barrier isn't corrected for the strain between the defect and its periodic copies, which is often worth 0.1 eV. The potential's correction, from a cell of 275 atoms (21.3 Å), wasn't applied, since not every form and saddle could be followed into that cell. By a sum over point charges, the charge's interaction with its copies makes the barrier too high by about 0.6 eV divided by the static permittivity, which wasn't calculated.", "In the potential, and before any correction for the cell's size, the limiting hop has a resting place on the way, 1.06 eV below the saddle.", "The supercell's net moment is 3.0 μB with the vacancy at rest, and 3.0 at the saddle. Each was started from one pattern of spins, and other states of the spins or orbitals, which weren't searched, could shift the barrier.", "On the potential's vacancy and saddle, r²SCAN+rVV10 found forces of 0.08 eV/Å (rms). Relaxing them in r²SCAN+rVV10 moved atoms by up to 0.19 Å. That took 1 step for the vacancy and 1 step for the saddle.", "Of 12 candidate hops, the potential has a finished band for each. With no correction for the cell's size, it has the limiting hop's top at 1.06 eV. The lowest hops that this calculation left to the potential are one from Cl1 to Cl2, of 4.65 Å along b, with its top at 1.04 eV; one from Cl3 to Cl3, of 4.65 Å along b, at 1.05 eV by a path that bows 3.9 Å; one from Cl3 to Cl3, of 4.66 Å in the ab plane, at 1.12 eV by a path that bows 4.0 Å.", "The limiting hop has another hump, at 1.00 eV in the potential, which DFT didn't calculate, so the barrier may be higher.", "Joining hops into one network in all three directions takes 1.07 eV, by a calculation that rests partly on structures which only the potential relaxed.", "To the potential this lattice is squeezed, with a mean pressure of 1.0 GPa, which can shift its own values. PET-OMat takes no spins as input, and learned mostly from parallel ones.", "In the supercell the potential has 1.02 eV for the saddle that limits its own easiest path, and on the same structures, with no atom moved, a second potential, MACE-MPA-0, has 0.98 eV.", "The remaining notes are on the crystal's structure and ground state.", "The magnetic order is undecided, since a rougher run with opposed spins, which are slight within the atomic spheres, ended near or below parallel spins and wasn't followed up.", "In r²SCAN+rVV10, a gap as narrow as this crystal's is often half the real one, or less."]}, "run_times": {"this_property": ["The learned potential PET-OMat, relaxations and nudged elastic bands for a vacancy's hops, then single points of the smaller cell in MACE-MPA-0 (54 atoms, at least 12 paths, minima and saddles relaxed again with 274 atoms): 15 min on 16 vCPUs (Intel Xeon).", "The learned potential PET-OMat, finite-difference Hessian to precondition DFT's steps, 8 runs (54 atoms): 18 to 41 s each on 4 vCPUs, summing to 3.1 min.", "r²SCAN+rVV10 single point, 16 runs (54 atoms, 4 k-points, spin-polarised, charged cell): 33 s to 2.0 min each on 16 vCPUs (Intel Xeon), summing to 13 min.", "Together these used 7.6 vCPU-hours."]}}